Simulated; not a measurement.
{"formula": "Ca2GaN", "space_group": "P2_1/m", "property": "relaxed structure and formation energy", "method": {"name": "r²SCAN", "program": "dft", "known_error": "On compounds other than oxides and halides in our tests, it missed measured formation enthalpies by 0.06 eV per atom and volumes by 1.6% on average. Its competing phases and elements may have used any of our builds. Put on one zero, their energies agreed within 0.13 meV per atom in nine of ten, but about one magnetic run in fifty ended in another state."}, "notes": ["The hull is built from a list of measured and predicted phases of these elements, in the same method. Most of those were relaxed by a learned potential and then loosely by DFT, which in a few left the potential's cell as it was.", "The states at the Fermi level are averaged over about 0.1 eV.", "A label such as Ca1 counts that element's sites, in the structure's order.", "The formation energy is relative to fcc Ca, α-Ga and N₂ molecules."], "values": {"formation_energy_eV_per_atom": -0.724, "energy_above_hull_meV_per_atom": 101, "cohesive_energy_eV_per_atom": 3.67, "band_gap_eV": 0.0, "states_at_fermi_level_per_eV_per_atom": 0.33, "unenhanced_sommerfeld_coefficient_mJ_per_K2_per_mol_of_atoms": 0.78, "density_g_per_cm3": 3.09, "volume_Å3_per_atom": 22.03, "magnetic_order": "none", "dimensions_of_bonding": 3, "is_polar": false, "nearest_neighbours_Å": {"Ca–N": 2.39, "Ga–Ga": 2.51}, "neighbours": {"Ca1": "3 N (2 at 2.41 and 1 at 2.44 Å) [CaN₃, with angles of 95 and 97°]", "Ca2": "3 N (1 at 2.39 and 2 at 2.44 Å), 3 Ca (2 at 3.21 and 1 at 3.23 Å) and 2 Ga at 3.27 Å", "Ga": "2 Ga at 2.51 Å (92° apart) and 4 Ca (2 at 3.27 and 2 at 3.34 Å)", "N": "6 Ca (1 at 2.39, 2 at 2.41 and 3 at 2.44 Å) [NCa₆ octahedron, angles 83 to 99°]"}, "lowest_mixture_of_other_formulas": [{"formula": "Ca2N", "space_group": "R-3m", "share_of_atoms": 0.375, "formation_energy_eV_per_atom": -0.897, "structure_is_from": "the Materials Project"}, {"formula": "Ca5Ga2N4", "space_group": "Cmce", "share_of_atoms": 0.344, "formation_energy_eV_per_atom": -0.931, "structure_is_from": "the Materials Project"}, {"formula": "CaGa2", "space_group": "P6_3/mmc", "share_of_atoms": 0.281, "formation_energy_eV_per_atom": -0.601, "structure_is_from": "the Materials Project"}], "energy_above_that_mixture_meV_per_atom": 101}, "structure": {"cell": {"a": 6.197, "b": 3.615, "c": 8.204, "beta": 106.52}, "sites": [["Ca", "2e", 0.1384, 0.25, 0.1621], ["Ca", "2e", 0.3533, 0.25, 0.8467], ["Ga", "2e", 0.8578, 0.25, 0.4941], ["N", "2e", 0.7471, 0.25, 0.9887]], "relaxed_in": "r²SCAN", "before_relaxation": {"source": "a calculated one from the Alexandria database", "space_group": "P2_1/m", "cell": {"a": 6.24, "b": 3.596, "c": 8.087, "beta": 101.27}, "sites": [["Ca", "2e", 0.12, 0.25, 0.1583], ["Ca", "2e", 0.3746, 0.25, 0.842], ["Ga", "2e", 0.8414, 0.25, 0.4909], ["N", "2e", 0.748, 0.25, 0.9944]]}}, "notes_on_the_results": {"notes": ["DFT reaches this structure both by itself and after a learned potential has taken the relaxation's first steps. No distortion of lower symmetry was looked for, except any that an order of spins or orbitals brings, so the crystal may be unstable against one.", "Through its 3 N, each Ca shares edges with 3 Ca, and corners with 9 Ca (Ca–N–Ca 93 to 177°). That count leaves out Ga.", "Another structure of this formula, one built by analogy with a form of Ca₂InN, in space group Cmcm, lies 45 meV per atom below the crystal. That structure has a formation energy of −0.769 eV per atom and 20.3 Å³ per atom, and is listed with 8 atoms in its primitive cell. On its own mesh of k-points, that structure's gap is zero in r²SCAN.", "No lower state came from starting with parallel or opposed spins. The first, coarse run had moments, which died in the relaxation."]}, "run_times": {"relaxation_and_ground_state": ["The learned potential PET-MAD, first guess at the structure, which DFT may not use (8 atoms): 11 s on 4 vCPUs (AMD EPYC).", "r²SCAN single point, 8 runs (8 atoms): from 8 s (48 k-points, spin-polarised) to 41 s (180 k-points, spin-polarised, light settings) on 4 vCPUs (Intel Xeon), summing to 2.3 min.", "r²SCAN single point, 5 runs: from 9 s (8 atoms, 490 k-points) to 22 s (16 atoms, 96 k-points, spin-polarised, light settings) on 16 vCPUs (Intel Xeon), summing to 90 s.", "r²SCAN relaxation, 3 runs (8 atoms, 5 steps): from 18 s (490 k-points) to 33 s (200 k-points, spin-polarised) on 16 vCPUs (Intel Xeon), summing to 80 s.", "r²SCAN relaxation (8 atoms, 80 k-points, 4 steps): 14 s on 4 vCPUs (Intel Xeon).", "r²SCAN single point with band energies (8 atoms, 270 k-points, bands at 356 k-points): 20 s on 16 vCPUs (AMD EPYC).", "Together these used 61 vCPU-minutes."]}}